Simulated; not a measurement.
{"formula": "RhPdGa2", "space_group": "C2/m", "property": "orbital make-up of the electronic states", "method": {"name": "r²SCAN, with Löwdin's projections of the states", "program": "our DFT code", "known_error": "In our tests on 61 crystals, our DFT code and VASP agreed within 0.05 eV on a centre and 1 point on a share nine times in ten, but another choice of orbitals often changes a share by 10 to 60% of itself, and typically moves a centre by 0.1 eV, or by 0.3 for an early metal's d and 0.7 for a metal's p."}, "notes": ["Our DFT code projects the states on free atoms' orbitals, made orthogonal by Löwdin's method, and our own script averages over energy, so counts and shares are approximate.", "A shell's centre is the mean energy of the middle 80% of its filled states, over all its element's atoms, and its marks are the means around their 10% and 90% points. Its count includes its share of the bonds, so a formally empty shell has one too.", "Energies are from the Fermi level, and states are counted down to −12 eV, or −17 for Ga 4s and Ga 4p. A shell may have gaps between its marks, so its centre is a mean and needn't be a level. Weight in a distant band can pull a mark far out, and the centre too.", "Densities of states are of both spins, and are converged to about 5%, except beside narrow peaks and in dips. Those at the Fermi level are averaged over about 0.1 eV, so beside a steep edge they take in its tail.", "The rest of the states lies in shells that aren't named, such as most elements' outer s, or in no orbital, as between the atoms. Most metals' empty p shells aren't projected on, so their neighbours' counts and shares take in part of that weight."], "values": {"filled_shells": {"Rh 4d": {"electrons_per_atom": 8.4, "centre_eV": -3.08, "lower_mark_eV": -5.6, "upper_mark_eV": -1.5}, "Pd 4d": {"electrons_per_atom": 9.3, "centre_eV": -3.86, "lower_mark_eV": -5.8, "upper_mark_eV": -2.1}, "Ga 4s": {"electrons_per_atom": 1.0, "centre_eV": -7.79, "lower_mark_eV": -10.2, "upper_mark_eV": -2.9}, "Ga 4p": {"electrons_per_atom": 2.1, "centre_eV": -4.62, "lower_mark_eV": -8.7, "upper_mark_eV": -1.2}}, "states_at_the_fermi_level_per_eV_per_atom": 0.34, "mean_states_per_eV_per_atom_in_ranges_from_the_fermi_level": {"−1.5 to 0 eV": 0.3, "−0.3 to 0 eV": 0.35, "0 to 0.3 eV": 0.41, "0 to 1.5 eV": 0.37}, "shares_at_the_fermi_level_percent": {"Rh 4d": 36, "Ga 4p": 32, "Pd 4d": 17, "Ga 4s": 9, "the rest": 7}, "states_at_the_fermi_level_per_eV_per_atom_of_its_element": {"Rh 4d": 0.49, "Pd 4d": 0.23, "Ga 4s": 0.058, "Ga 4p": 0.21}}, "structure": {"cell": {"a": 17.683, "b": 2.991, "c": 4.295, "beta": 96.74}, "sites": [["Rh", "4i", 0.0618, 0, 0.2903], ["Pd", "4i", 0.1824, 0, 0.8518], ["Ga", "4i", 0.3156, 0, 0.647], ["Ga", "4i", 0.4405, 0, 0.212]], "relaxed_in": "r²SCAN", "starting_structure": "a calculated one from the Alexandria database"}, "ground_state": {"method": "r²SCAN", "program": "our DFT code", "energy_above_hull_meV_per_atom": 45, "magnetic_order": "none"}, "notes_on_the_results": {"notes": ["Within 1.5 eV of the Fermi level the density of states, per eV and atom and averaged over about 0.1 eV, is highest (0.57) at the lower end of that range. Within 1.5 eV of the Fermi level it is lowest (0.17) at −0.60 eV."]}, "run_times": {"this_property": ["Our DFT code, r²SCAN single point with density of states (8 atoms, 1,152 k-points, 7,744-point k-mesh for the density of states): 69 s on 16 vCPUs (AMD EPYC)."]}}